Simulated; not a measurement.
{"formula": "Ca2LaZn2", "space_group": "Cmcm", "property": "Bader charges", "method": {"name": "r²SCAN, with Bader's analysis of the density", "program": "our DFT code", "known_error": "In our tests on over 100 crystals, our DFT code's and VASP's mean charges of an element differed by 0.01 e in the median, and by about 0.3 e at most, in perchlorates, where our DFT code's match a calculation with all the electrons."}, "notes": ["Sites are numbered by element in the order of the structure's list, and are given only where an element's atoms differ by 0.05 e or more.", "A Bader charge is not an oxidation state: in a salt it's usually smaller, and in an alloy it also counts how the atoms share the space.", "Our own script averages the atoms' charges, and gives any maximum of the density on a bond between two like atoms of a non-metal or metalloid to those atoms.", "Electrons between the atoms, as in an electride, count as an atom's unless the density has a maximum there."], "structure": {"cell": {"a": 3.694, "b": 29.202, "c": 5.292}, "sites": [["Ca", "4c", 0, 0.0419, 0.25], ["Ca", "4c", 0, 0.2184, 0.25], ["La", "4c", 0, 0.8651, 0.25], ["Zn", "4c", 0, 0.4501, 0.25], ["Zn", "4c", 0, 0.6277, 0.25]], "relaxed_in": "r²SCAN", "starting_structure": "a calculated one from the Alexandria database"}, "values": {"mean_charges_e": {"Ca": 1.07, "La": 0.6, "Zn": -1.37}, "charges_of_unlike_sites_e": {"Ca1": 1.3, "Ca2": 0.85, "Zn1": -1.28, "Zn2": -1.47}, "mean_basin_volumes_Å3": {"Ca": 20.1, "La": 36.1, "Zn": 33.2}}, "ground_state": {"method": "r²SCAN", "program": "our DFT code", "energy_above_hull_meV_per_atom": 68, "magnetic_order": "none"}, "run_times": {"this_property": ["Our DFT code, r²SCAN single point with Bader charges (10 atoms, 450 k-points): 18 s on 16 vCPUs (Intel Xeon)."]}}